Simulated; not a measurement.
{"formula": "Ba4MgSi2N6", "space_group": "Fddd", "property": "point defect", "of": {"defect": "Al on Si's site"}, "method": {"name": "r²SCAN supercell at one k-point, searched from several starting structures in PBEsol, relaxed in VASP, given its energies by single points in our DFT code, corrected for its size, and set against HSE06's band edges", "program": "VASP 6.6.1 for the supercells' structures, with our DFT code for their energies, our DFT code for the band edges and the permittivity, and pydefect 0.10.1 for the correction", "known_error": "Twenty-four acceptors' levels were 0.26 eV from measured ones on average, and mostly too deep, and localised holes were up to 0.8 eV too deep; formation energies were 0.5 eV off for Schottky and Frenkel pairs, nearly all in halides, and a like calculation of neutral oxygen vacancies was 0.8 eV off. All those tests but the oxygen vacancies' had VASP's energies for the supercells, and not our DFT code's. The cells weren't relaxed again in our DFT code, which would usually change the energies only slightly. A capture's relaxation and emission peak are more sensitive to that."}, "notes": ["Charges from +1 to −1 were calculated, in a supercell of 78 atoms whose images lie 11.4 Å apart. There, at one mean-value k-point, away from Γ, VASP relaxed nine defect structures with PBEsol, and then, with r²SCAN, the best at each charge that the defect held. A relaxation stops, often at its first step in the second functional, once it is predicted to gain under 4 meV more in the first or 8 meV in the second, and that gain is counted. One that runs out of steps may have up to 50 meV left. The size correction (after Kumagai and Oba) uses a static permittivity of 19 to 26 by axis.", "The remaining notes are on the crystal's structure and ground state.", "The gap in r²SCAN is typically 20 to 30% too narrow, by our tests."], "caution": "Some of these results are doubtful; see the notes after them.", "values": {"host_band_gap_eV": 2.56, "stable_charges": null, "transition_levels": [{"charges": "0/-1", "above_valence_band_eV": null, "below_conduction_band_eV": null}], "formation_energy_with_fermi_level_at_valence_band_top_eV": {"+1": null, "0": 1.27, "-1": 1.86}, "formation_energy_with_fermi_level_in_mid_gap_eV": 0.58, "growth_for_these_energies": {"favours_the_defect": "most", "chemical_potentials_from_elements_at_0_K_eV": {"Al": -2.41, "Si": -3.19}, "in_equilibrium_with": ["N₂ gas at 1000 K and 1 bar", "solid Ba₁₂N₇ from our own calculations", "solid Mg₃N₂ from the Materials Project", "solid Ba₃Al₂N₄ from the Materials Project"]}, "unpaired_electrons": {"0": 1, "-1": 0}, "capture_of_a_carrier": {"charge_before": 0, "captures": "electron", "zero_phonon_line_eV": 1.97, "relaxation_energy_eV": 0.62, "mean_phonon_energy_meV": 60, "huang_rhys_factor": 10.3, "classical_barrier_to_nonradiative_capture_eV": 0.73, "emission_peak_if_radiative_eV": 1.35, "emission_width_at_300_K_eV": 0.5}}, "structure": {"origin_choice": 2, "cell": {"a": 7.89, "b": 11.363, "c": 20.414}, "sites": [["Ba", "16g", 0.125, 0.125, 0.2938], ["Ba", "16g", 0.125, 0.125, 0.4749], ["Mg", "8a", 0.125, 0.125, 0.125], ["Si", "16e", 0.4671, 0.125, 0.125], ["N", "16f", 0.125, 0.5099, 0.125], ["N", "32h", 0.0855, 0.3705, 0.4431]], "relaxed_in": "r²SCAN", "starting_structure": "a calculated one from the Materials Project"}, "ground_state": {"method": "r²SCAN", "program": "our DFT code", "energy_above_hull_meV_per_atom": 0, "magnetic_order": "none"}, "notes_on_the_results": {"notes": ["Aligned by the mean electrostatic potential, HSE06's valence-band top lies 0.51 eV below r²SCAN's, and its conduction-band bottom 0.16 eV above r²SCAN's, whose gap is 1.89 eV with the supercell's settings. Unless it is said below, a deep level stays put while those edges move, so its depth changes by that edge's shift.", "The formation energies and levels are from single points in our DFT code with r²SCAN, at the same k-point, on the structures that VASP relaxed: the perfect cell's and the defect's at charges of +1, 0 and −1, and also as the trapped hole distorts it. The elements' energies are our DFT code's too, as the chemical potentials are. The structures, the spins, the orbitals that decide which states count and the relaxation that follows a capture are VASP's. So are r²SCAN's own gap and band edges above.", "At the level (0/−1) the hole is localised on a pair of N that were 2.94 Å apart. Its energy is taken from the orbital that it empties, in the distorted cell with that orbital filled, since r²SCAN would spread it out, and moves with the valence-band top from r²SCAN to HSE06. It isn't known whether the defect can turn positive, since no starting structure put a second hole into the first one's distortion.", "At a charge of −1, it has 4 N at 1.85 to 1.93 Å, where Si had 4 N at 1.74 to 1.81 Å. At a charge of 0 the defect has the localised hole. It is shared by two N, which close from 2.94 to 2.72 Å and hold 37% of its orbital each.", "At a charge of +1 it or the atoms near it can rearrange, but the best such structure that was found didn't come out stable: it has 4 N at 1.83 Å, where Si had 4 N at 1.74 to 1.81 Å, and lies 0.3 Å off the site.", "At a charge of 0 the defect can capture an electron from the conduction-band bottom, which frees 1.97 eV. The atoms then move, by 1.9 amu^½ Å in mass-weighted distance, and give 0.62 eV to phonons, so the emission peaks at 1.35 eV. Of that relaxation, 0.22 eV is the correction for the cell's size, mostly for the ions' polarisation beyond it. The motion and its forces are only those within the cell. By the forces that set off that motion, the phonons' mean energy is 60 meV, and so the Huang–Rhys factor is 10. That makes the band 0.46 eV wide at half its height in the cold, and 0.50 eV at 300 K. The two states' parabolas cross 0.73 eV up, which is the classical barrier to capture without light. Any error in HSE06's gap passes into these energies. Stiff modes rule the phonons' mean energy, so the Huang–Rhys factor is a lower bound. In our tests in GaN, this method's emission peaks were 0.15 to 0.9 eV too low.", "Whether the perfect crystal traps a hole as deeply isn't known.", "N₂ is taken as no richer than at 1000 K and 1 bar, and all else is at 0 K. With the Fermi level less than 0.70 eV below the conduction-band bottom its energy is below zero, so it would form until it had pushed the Fermi level back.", "Only the nearest neighbours are listed, so longer bonds may be left out. HSE06 often makes so wide a gap too narrow, by a few tenths of an eV or, in the widest, by over 2 eV, so levels may lie further from one edge or both than is given, and one just inside the true gap may be missed. The edges' error also passes into the formation energies of charged states, and of those with a shallow or localised carrier.", "With two or more holes, this defect may have a lower structure than the search found, since the atoms around it can then bond or move in more ways than were tried. So the values that this is likeliest to change aren't given, and the others are for the structures that were found."]}, "run_times": {"this_property": ["Our DFT code, r²SCAN single point, 6 runs: from 19 s (26 atoms, 24 k-points) to 2.2 min (78 atoms, 1 k-point, spin-polarised) on 4 vCPUs, summing to 7.5 min.", "Our DFT code, HSE06 single point with band energies (26 atoms, 24 k-points, bands at 3 k-points): 3.1 min on 16 vCPUs (AMD EPYC).", "Our DFT code, r²SCAN single point with band energies (26 atoms, 63 k-points, bands at 4 k-points): 8 s on 16 vCPUs (AMD EPYC).", "Our DFT code, r²SCAN single point with band energies (26 atoms, 63 k-points, bands at 13 k-points): 1.9 min on 4 vCPUs (Intel Xeon).", "Our DFT code, r²SCAN DFPT Γ-point phonons, permittivity and Born charges with their ground state (26 atoms, 45 k-points, further k-points of its own for the field's response): 74 s on 16 vCPUs (AMD EPYC).", "pydefect, finite-size charge corrections, 15 runs: 2 to 5 s each on 4 vCPUs (AMD EPYC), summing to 43 s.", "Its runs, timed or not, include those on the perfect crystal, and any on an element, but not those behind its hull of competing phases."]}}